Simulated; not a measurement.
{"material": "amorphous As₁₃P₉Se₇₈", "family": "selector and phase-change alloys", "design": {"base": "Se", "second": "P", "second_percent": 9, "third": "As", "third_percent": 13, "fourth": null, "fourth_percent": 0}, "nominal_atomic_percent": {"As": 13.0, "P": 9.0, "Se": 78.0}, "method": "One cell of this glass, which learned potentials quenched from the melt and DFT then relaxed. One cell's values scatter about the glass's. The melts were cooled under a load, which was chosen to bring six trial glasses near their measured densities. So fast a quench leaves more disorder than a real glass has, and the composition may really crystallise or unmix. VASP then calculated the cells in r²SCAN+rVV10 at one k-point, without spin. A cell counts as relaxed if no force is over 0.15 eV/Å. A learned potential proposes how the ions follow a strain or a field, and directions in which it slides are pinned. That can leave one cell's modulus a fifth too high. The moduli are Voigt's averages, an upper bound. Neighbours are counted within 0.4 Å of the sum of their covalent radii but not across four-membered rings, and their means are over the atoms. The mean bond length averages each kind of bond's median. The formation energy is from the elements' crystals and molecules, whose runs had their own cutoff and k-meshes, with no correction. The electrons' responses are plain r²SCAN's. The spectrum is of independent electrons on a finer mesh, with the empty bands raised by HSE06's shift. Tauc's line is fitted where α is 100,000 to 400,000 per cm. The index is at 1550 nm, from that spectrum alone. The index leaves out the defects' absorption, below the Tauc gap or under 0.25 eV in r²SCAN. A nearly gapless cell's index can be a fifth from the others'.", "check_against_measurements": {"summary": "Against measurements on chalcogenide films and glasses, this method's mean error, and its root-mean-square error in a change, were: density 3% low and 4% (32 cases, and 1 with no value); Young's modulus 14% low and 20% (32 cases); index 7% high and 11% (18 cases); dielectric constant κ 4% high and 24% (8 cases, and 2 with no value); Tauc gap 22% low and 29% (27 cases). Over amorphous materials of all sorts, they were 1% high and 2% for 50 bond lengths, and 1% high and 13% for 53 coordination numbers. Between like materials the Tauc gap did no better than predicting no change. There were too few cases to judge dielectric constant κ. No formation energy or thermal conductivity was compared.", "properties": {"density": {"bar": "met", "least_change_taken_as_resolved": "10%"}, "Young's modulus": {"bar": "missed, with an error in a change of 20%, against a bar of 13% and 44% for predicting no change", "least_change_taken_as_resolved": "22%"}, "refractive index": {"bar": "missed, with an error in a change of 11%, against a bar of 3.5% and 22% for predicting no change", "least_change_taken_as_resolved": "13%"}, "mean bond length": {"bar": "missed, with an error in a change of 2.7% among films, against a bar of 2% and 22% for predicting no change", "least_change_taken_as_resolved": "4%"}, "mean coordination number": {"bar": "missed, with an error in a change of 13% (15% among films), against a bar of 10% and 69% for predicting no change", "least_change_taken_as_resolved": "17%"}}, "failed": {"Tauc gap, between like materials": "an error in a change of 29%, against a bar of 9% and 24% for predicting no change"}}, "atoms_in_the_cell": {"As": 13, "P": 9, "Se": 78}, "density_g_per_cm3": 4.175, "youngs_modulus_gpa": 15.253, "mean_coordination": 2.24, "mean_bond_length_angstrom": 2.365, "formation_energy_ev_per_atom": 0.019, "bulk_modulus_gpa": 12.754, "shear_modulus_gpa": 5.863, "failures": [], "structure_from_the_learned_potential": {"cubic_cell_side_angstrom": 14.323, "positions_angstrom": {"As": [[8.867, 11.026, 11.545], [2.925, 11.059, 7.095], [3.772, 6.265, 0.123], [9.633, 5.824, 5.963], [5.873, 5.36, 4.468], [10.145, 9.211, 0.252], [13.303, 1.078, 3.343], [4.133, 0.334, 11.234], [0.526, 9.147, 4.757], [4.982, 1.801, 5.167], [12.468, 10.737, 12.194], [7.68, 12.664, 6.323], [7.181, 12.801, 3.073]], "P": [[11.674, 10.302, 5.608], [8.301, 1.987, 6.846], [2.812, 0.692, 3.109], [7.706, 1.263, 13.379], [6.88, 4.69, 0.882], [1.504, 13.469, 9.378], [5.509, 10.617, 10.065], [13.407, 11.902, 2.805], [0.663, 7.547, 1.748]], "Se": [[4.725, 4.373, 1.347], [14.186, 2.3, 8.421], [10.641, 0.064, 8.831], [6.195, 4.569, 8.099], [12.275, 12.378, 6.185], [5.72, 9.975, 2.015], [2.732, 5.224, 8.243], [0.089, 0.072, 7.779], [7.835, 2.758, 4.886], [7.816, 1.052, 11.125], [8.336, 3.65, 8.416], [1.441, 5.762, 0.583], [0.826, 3.321, 6.09], [1.114, 11.315, 8.666], [11.888, 10.246, 3.312], [2.755, 0.642, 5.34], [0.685, 5.418, 6.979], [4.165, 6.974, 3.713], [1.861, 2.722, 2.45], [9.42, 5.53, 13.147], [13.107, 8.786, 6.418], [6.426, 13.712, 14.002], [3.635, 13.882, 8.758], [7.192, 4.803, 12.906], [7.476, 6.77, 1.608], [5.787, 12.691, 11.991], [3.98, 4.012, 5.101], [10.491, 1.342, 6.872], [10.932, 2.291, 0.156], [2.42, 2.25, 10.715], [12.132, 4.412, 3.656], [4.993, 1.216, 2.783], [0.319, 13.199, 13.403], [14.245, 2.066, 1.341], [7.711, 10.356, 9.484], [10.127, 7.118, 7.927], [9.736, 10.019, 6.426], [11.988, 7.785, 13.771], [8.617, 8.92, 12.744], [14.248, 12.445, 4.888], [9.622, 6.127, 2.482], [1.266, 6.9, 11.231], [2.127, 10.24, 11.885], [5.705, 12.471, 4.97], [2.799, 7.157, 9.471], [1.978, 13.291, 2.216], [13.125, 12.98, 11.623], [11.272, 5.327, 9.054], [2.41, 12.521, 12.56], [12.003, 13.651, 2.348], [7.896, 3.124, 1.86], [9.77, 0.368, 13.764], [11.03, 3.822, 12.718], [6.367, 6.391, 6.646], [11.962, 6.611, 10.86], [10.978, 1.778, 10.408], [7.015, 0.358, 7.664], [12.756, 7.031, 1.536], [13.722, 8.014, 10.227], [11.033, 11.386, 14.04], [5.772, 2.019, 10.553], [9.036, 13.437, 4.495], [11.961, 5.015, 5.885], [9.682, 7.617, 4.314], [3.764, 5.103, 12.348], [7.914, 10.55, 2.603], [2.617, 2.932, 12.924], [4.875, 9.836, 7.984], [0.638, 6.839, 3.908], [10.934, 10.681, 10.317], [2.289, 8.809, 6.377], [1.461, 9.43, 1.334], [4.816, 9.187, 4.058], [5.402, 8.713, 11.379], [3.91, 9.35, 13.08], [13.28, 1.866, 10.767], [4.189, 1.349, 13.746], [11.204, 2.248, 3.559]]}}, "structure_relaxed_by_dft": {"cubic_cell_side_angstrom": 14.339, "positions_angstrom": {"As": [[8.703, 11.299, 11.704], [3.026, 11.295, 7.276], [3.622, 6.023, 0.222], [9.594, 5.82, 5.92], [5.791, 5.163, 4.44], [10.261, 9.215, 14.332], [13.209, 1.166, 3.338], [4.62, 0.283, 11.416], [0.569, 9.184, 4.863], [5.309, 1.528, 5.184], [12.31, 11.098, 11.937], [8.378, 12.821, 6.268], [6.572, 12.307, 3.45]], "P": [[11.585, 10.443, 5.386], [8.36, 2.041, 6.84], [2.948, 0.554, 3.286], [8.099, 1.174, 13.418], [6.713, 4.547, 0.86], [1.526, 13.509, 9.366], [5.29, 10.814, 10.444], [13.495, 12.019, 2.699], [0.535, 7.535, 1.737]], "Se": [[4.566, 4.034, 1.314], [0.163, 2.437, 8.667], [10.732, 0.127, 8.62], [6.347, 4.748, 8.124], [12.19, 12.532, 5.965], [5.206, 9.718, 2.109], [3.105, 5.169, 8.255], [0.097, 0.253, 7.829], [7.845, 2.76, 4.858], [8.032, 0.459, 11.208], [8.477, 3.742, 8.409], [1.25, 5.684, 0.636], [0.726, 3.394, 6.314], [0.935, 11.464, 8.475], [11.991, 10.331, 3.133], [3.027, 0.301, 5.481], [1.157, 5.538, 6.888], [3.902, 6.597, 3.773], [1.882, 2.66, 2.921], [9.021, 5.775, 13.057], [12.914, 8.923, 6.308], [7.806, 13.615, 0.36], [3.616, 13.579, 8.506], [6.86, 4.859, 12.922], [7.317, 6.632, 1.644], [5.637, 12.875, 14.044], [4.126, 3.653, 5.302], [10.537, 1.377, 6.63], [11.173, 3.034, 14.22], [2.813, 1.84, 10.812], [12.13, 4.54, 3.756], [5.104, 1.027, 2.779], [0.652, 13.069, 13.306], [0.131, 2.107, 1.502], [7.462, 10.782, 9.669], [9.772, 7.342, 7.775], [9.553, 10.156, 5.988], [12.062, 7.716, 13.672], [9.122, 8.956, 12.211], [14.248, 12.515, 4.812], [9.474, 5.936, 2.455], [1.115, 6.573, 11.011], [1.973, 9.884, 11.756], [6.328, 11.641, 5.809], [2.962, 7.026, 9.653], [2.068, 13.287, 2.238], [13.25, 13.3, 11.732], [10.903, 5.89, 9.302], [2.438, 12.181, 12.076], [12.059, 13.744, 2.207], [7.886, 2.997, 1.672], [10.342, 0.863, 13.807], [10.646, 4.267, 12.283], [6.431, 6.403, 6.484], [11.987, 7.688, 10.377], [10.834, 1.883, 10.192], [7.13, 0.403, 7.605], [12.652, 7.046, 1.511], [14.101, 7.891, 9.463], [11.135, 11.454, 14.009], [6.226, 1.889, 10.716], [8.599, 13.533, 3.992], [11.939, 5.016, 6.031], [9.666, 7.525, 4.184], [3.422, 4.976, 12.376], [7.469, 10.275, 2.448], [2.239, 2.911, 12.78], [4.578, 9.843, 8.488], [0.564, 6.903, 3.911], [10.62, 11.728, 10.294], [2.075, 8.782, 6.641], [1.343, 9.388, 1.219], [4.397, 8.838, 4.164], [5.538, 8.919, 11.706], [3.627, 9.073, 13.179], [13.059, 2.39, 10.665], [4.467, 0.554, 13.84], [11.148, 2.437, 3.286]]}}, "run_times": ["melt and quench on a learned NEP in LAMMPS, and an anneal on PET-MAD-S 1.6, 6 runs (100 atoms): 1,221 to 1,345 s each on 4 vCPUs (AMD EPYC).", "r²SCAN+rVV10 relaxation in VASP, 6 runs (100 atoms): 515 to 2,754 s each on 16 vCPUs (AMD EPYC, Intel Xeon).", "r²SCAN response to a field in VASP, with no result, 2 runs: 94 to 6,680 s each on 16 vCPUs (AMD EPYC).", "r²SCAN+rVV10 elastic constants in VASP, 6 runs (100 atoms): 666 to 2,105 s each on 16 vCPUs (AMD EPYC, Intel Xeon).", "HSE06 levels in VASP, 4 runs (100 atoms): 159 to 308 s each on 16 vCPUs (AMD EPYC, Intel Xeon).", "r²SCAN optical spectrum in VASP, 4 runs (100 atoms): 465 to 1,251 s each on 16 vCPUs (AMD EPYC, Intel Xeon).", "r²SCAN response to a field in VASP, 2 runs (100 atoms): 2,261 to 3,206 s each on 16 vCPUs (AMD EPYC).", "r²SCAN+rVV10 force constants in VASP, 2 runs (100 atoms): 680 to 743 s each on 16 vCPUs (AMD EPYC, Intel Xeon)."]}